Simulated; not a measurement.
{"formula": "(C6H18N2)Cl2", "space_group": "P-1", "property": "effective masses", "method": {"name": "r²SCAN+rVV10 without spin–orbit coupling or phonons, as the bare bands' conductivity masses, averaged over each edge's carriers at 300 K", "program": "The DFT code and BoltzTraP2 26.3.1"}, "notes": ["A carrier's mass is the harmonic mean over directions.", "The distance to the next band is the least at one k-point, among the states within 0.1 eV of the edge.", "Coordinates of k are in the reciprocal axes of the conventional cell.", "The remaining notes are on the crystal's structure and ground state.", "In a crystal of molecules, the gap in r²SCAN+rVV10 was typically 35 to 45% narrower than by G₀W₀ in our tests."], "caution": "Some of these results are doubtful; see the notes after them.", "values": {"electron_mass_mₑ": 1.1, "electron_masses_by_direction_mₑ": {"at 23° from [1−11]": 0.7, "at 15° from [011]": 1.1, "at 16° from a": 3.7}, "electron_density_of_states_mass_mₑ": 1.3, "effective_density_of_conduction_states_at_300_K_per_cm3": 3.9e+19, "conduction_bottom_at": "zone-boundary point k = (0.5, 0.5, 0)", "distance_to_the_next_conduction_band_eV": 0.89, "hole_mass_mₑ": 9.1, "hole_masses_by_direction_mₑ": {"at 8° from [1−10]": 5.7, "at 19° from [01−1]": 7.6, "at 21° from [111]": 41}, "hole_density_of_states_mass_mₑ": 18, "effective_density_of_valence_states_at_300_K_per_cm3": 1.9e+21, "valence_top_at": "near k = (−0.13, 0.12, 0.02)", "distance_to_the_next_valence_band_eV": 0.0}, "structure": {"cell": {"a": 5.372, "b": 6.463, "c": 7.212, "alpha": 80.19, "beta": 86.96, "gamma": 73.03}, "sites": [["C", "2i", -0.084, 0.2032, 0.1399], ["C", "2i", 0.02, 0.1134, 0.4811], ["C", "2i", 0.2306, 0.3483, 0.2665], ["H", "2i", 0.1689, 0.9324, 0.8453], ["H", "2i", 0.0103, 0.2215, 0.0033], ["H", "2i", 0.164, 0.1277, 0.5759], ["H", "2i", 0.0733, 0.495, 0.2832], ["H", "2i", 0.2324, 0.6451, 0.8427], ["H", "2i", 0.1619, 0.759, 0.5033], ["H", "2i", 0.2709, 0.021, 0.2612], ["H", "2i", 0.3759, 0.3157, 0.3755], ["H", "2i", 0.3167, 0.3658, 0.1268], ["N", "2i", 0.1185, 0.1604, 0.2859], ["Cl", "2i", 0.4528, 0.2498, 0.774]], "relaxed_in": "r²SCAN+rVV10", "starting_structure": "a measured one from the Crystallography Open Database"}, "ground_state": {"method": "r²SCAN+rVV10", "program": "dft", "energy_above_hull_meV_per_atom": 118, "magnetic_order": "none"}, "notes_on_the_results": {"notes": ["HSE06 puts the valence top at zone-boundary point k = (0.5, 0, 0.5), so the holes' masses may differ from these.", "The remaining notes are on the crystal's structure and ground state.", "The crystal's relaxation moved far from the starting structure.", "Its volume ends 10% smaller and its cell's c ends 11% shorter than in the measured structure from which it began. The calculation leaves out thermal and zero-point expansion.", "Another structure of this formula, in space group P2_1/c, made of separate Cl and C₆H₁₈N₂ groups whose atoms are bonded differently, lies 58 meV per atom below the crystal."], "on_the_method": {"known_error": "We have no test on crystals of molecules or on bands as narrow as its holes', whose masses depend strongly on the functional, and whose real carriers often hop as small polarons."}}, "run_times": {"this_property": ["r²SCAN+rVV10 single point with band energies, 6 runs (28 atoms, 48 k-points): from 5 s (bands at 297 k-points) to 15 s (bands at 273 k-points) on 16 vCPUs, summing to 61 s.", "BoltzTraP2, band interpolation and Boltzmann transport (28 atoms, 7 bands, 652 irreducible k-points): 9 s on 4 vCPUs (Intel Xeon).", "Together these used 17 vCPU-minutes."]}}